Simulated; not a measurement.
{"formula": "Co4(C2O4)(PO4)2·2H2O", "space_group": "P2_1/c", "property": "altermagnetism and spin splitting", "method": {"name": "r²SCAN+U+rVV10 (U = 2.3 eV on Co)", "program": "dft", "known_error": "Its classing of a given order agreed with a second analysis for all 137 antiferromagnets in our tests, so it is as sure as the calculated order and structure."}, "notes": ["These values belong to the calculated collinear order, which may well not be the real one, and another order would have others.", "The remaining notes are on the crystal's structure and ground state.", "In our tests on oxides, the gap in r²SCAN with a U missed measured ones by 0.5 eV on average, and was about as often too wide as too narrow.", "r²SCAN+U+rVV10 can choose the wrong magnetic order, or give one to a crystal that really has none."], "values": {"is_altermagnet": false, "largest_spin_moment_within_a_sphere_μB": 2.6, "best_other_order_less_best_altermagnet_meV_per_magnetic_atom": -1.4}, "structure": {"cell": {"a": 7.822, "b": 4.757, "c": 15.298, "beta": 115.88}, "sites": [["Co", "4e", 0.0678, 0.0322, 0.3603], ["Co", "4e", 0.3877, 0.5299, 0.3026], ["H", "4e", 0.1341, 0.7362, 0.5161], ["H", "4e", 0.2901, 0.5268, 0.035], ["C", "4e", 0.432, 0.1236, 0.9926], ["P", "4e", 0.188, 0.5275, 0.6867], ["O", "4e", 0.0357, 0.6387, 0.5905], ["O", "4e", 0.1444, 0.6732, 0.767], ["O", "4e", 0.1847, 0.2056, 0.6919], ["O", "4e", 0.2109, 0.6682, 0.9879], ["O", "4e", 0.3314, 0.1994, 0.9058], ["O", "4e", 0.3879, 0.6406, 0.7092], ["O", "4e", 0.4325, 0.2322, 0.0671]], "relaxed_in": "r²SCAN+U+rVV10 (U = 2.3 eV on Co)", "starting_structure": "a measured one from the Crystallography Open Database"}, "ground_state": {"method": "r²SCAN+U+rVV10", "program": "dft", "energy_above_hull_meV_per_atom": 36, "magnetic_order": "antiferromagnetic"}, "notes_on_the_results": {"notes": ["In the calculated order, spins are parallel out to 3.34 Å, and opposed in all of the Co2–Co2 pairs at 3.72 Å and in all of the Co1–Co2 pairs at 3.82 Å. An element's sites are numbered as they come in the structure. The real crystal's pattern can be another.", "It isn't an altermagnet, since an inversion takes one spin's atoms to the other's, which makes the two spins' bands the same at every k-point. Of the orders that were searched, the best altermagnet lies 1.4 meV per Co higher. That compares the best order of each sort on the structure and k-points of the search's rougher runs, and so leaves out what each gains by relaxing."]}}